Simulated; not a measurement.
{"formula": "Cu2O", "space_group": "Fd-3m", "property": "electric field gradients and quadrupole couplings", "method": {"name": "r²SCAN", "program": "dft", "known_error": "In our tests on 74 crystals, 83 quadrupole couplings of various elements lay typically 10% from the measured ones, and within 25% four times in five, though small ones can be far off."}, "notes": ["The gradients are for atoms at rest. Vzz is the tensor's principal value of largest size. A coupling is the size of eQVzz/h, for the isotope's tabulated quadrupole moment Q (Stone, IAEA, INDC(NDS)-0833, 2021).", "The remaining notes are on the crystal's structure and ground state.", "r²SCAN binds monovalent Cu in oxides too weakly against divalent Cu and the metal, by about 0.1 eV for each Cu atom in our test against measurement. So it makes Cu₂O unstable against CuO and Cu, though the real one is stable.", "r²SCAN puts Cu's and Ag's filled d levels too high, so such a compound's gap is typically 0.8 to 1.5 eV too narrow, and can close."], "caution": "The crystal's structure or ground state is in some doubt; see the notes after the results.", "structure": {"origin_choice": 2, "cell": {"a": 8.374}, "sites": [["Cu", "16c", 0, 0, 0], ["O", "8a", 0.125, 0.125, 0.125]], "relaxed_in": "r²SCAN", "starting_structure": "a calculated one from the Open Quantum Materials Database"}, "values": {"sites": {"Cu": {"Vzz_1e21_V_per_m2": -7.17, "asymmetry": 0.0, "Vzz_axis": "along ⟨111⟩ (towards a neighbouring O)", "isotope": "63Cu", "quadrupole_coupling_size_MHz": 38.1, "highest_NQR_line_MHz": 19.1}, "O": {"Vzz_1e21_V_per_m2": 0.0}}}, "ground_state": {"method": "r²SCAN", "program": "dft", "energy_above_hull_meV_per_atom": 241, "magnetic_order": "none"}, "notes_on_the_results": {"notes": ["Among the atoms of Cu, Vzz lies along 4 different directions.", "By Löwdin's projections, Cu's d orbitals hold 9.65 electrons, and dxy + dx²−y² − (dxz + dyz)/2 − dz² is +0.33, with z along the axis of Vzz. These counts move charge from anions to cations, so they compare only between sites with like neighbours, and to about 0.03 electron. A positive imbalance makes Vzz more positive, but uneven p orbitals, which aren't counted, often outweigh it.", "The remaining notes are on the crystal's structure and ground state.", "Another structure of this formula, a measured one (COD 9007497) in space group Pn-3m, lies 215 meV per atom below the crystal."]}, "run_times": {"this_property": ["r²SCAN single point with electric field gradients (6 atoms, 7×7×7 k-mesh): 3 s on 4 vCPUs (AMD EPYC).", "r²SCAN single point (6 atoms, 7×7×7 k-mesh): 5 s on 4 vCPUs (AMD EPYC).", "Together these used 32 vCPU-seconds."]}}